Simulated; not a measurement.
{"formula": "Sc12Ni6Ga", "space_group": "Im-3", "property": "Bader charges", "method": {"name": "r²SCAN, with Bader's analysis of the density", "program": "our DFT code", "known_error": "In our tests on over 100 crystals, our DFT code's and VASP's mean charges of an element differed by 0.01 e in the median, and by about 0.3 e at most, in perchlorates, where our DFT code's match a calculation with all the electrons."}, "notes": ["A Bader charge is not an oxidation state: in a salt it's usually smaller, and in an alloy it also counts how the atoms share the space.", "Our own script averages the atoms' charges, and gives any maximum of the density on a bond between two like atoms of a non-metal or metalloid to those atoms.", "Electrons between the atoms, as in an electride, count as an atom's unless the density has a maximum there."], "caution": "The crystal's structure or ground state is in some doubt; see the notes after the results.", "values": {"mean_charges_e": {"Sc": 1.26, "Ni": -1.9, "Ga": -2.63}, "mean_basin_volumes_Å3": {"Sc": 14.0, "Ni": 24.0, "Ga": 37.8}, "electrons_outside_the_atoms_per_formula_unit": 1.06}, "structure": {"cell": {"a": 8.952}, "sites": [["Sc", "24g", 0, 0.1883, 0.2954], ["Ni", "12e", 0.13, 0, 0.5], ["Ga", "2a", 0, 0, 0]], "relaxed_in": "r²SCAN", "starting_structure": "a calculated one from the Alexandria database"}, "ground_state": {"method": "r²SCAN", "program": "our DFT code", "energy_above_hull_meV_per_atom": 23, "magnetic_order": "ferromagnetic", "kind_of_order_is_decided_in_this_method": false}, "notes_on_the_results": {"notes": ["The density has maxima away from the nuclei, whose 1.06 electrons per formula unit belong to no atom.", "The basins leave out 3% of the cell, where the density is under 0.001 electrons per bohr³ or belongs to no atom.", "The remaining notes are on the crystal's structure and ground state.", "The magnetic order is undecided, since the lowest states are too close to rank with confidence. DFT often gives a metal weak moments that the real one lacks, so this one's may not be real."]}, "run_times": {"this_property": ["Our DFT code, r²SCAN single point with Bader charges (19 atoms, 256 k-points, spin-polarised): 46 s on 16 vCPUs (AMD EPYC)."]}}